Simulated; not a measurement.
{"formula": "Li7TaO6", "space_group": "R3", "property": "surface energy and band edges", "of": {"face": "(0 0 0 1)", "terminations": ["3 Li, with 3 O at 0.51 Å and Li at 1.50 Å beneath it as cut", "3 Li, with 3 O at 0.49 Å and Ta at 1.67 Å beneath it as cut"]}, "method": {"name": "r²SCAN on a slab", "program": "dft"}, "notes": ["The cut breaks 22.8 Li–O (1.98 to 2.00 Å) bonds per nm², for the two new faces together.", "The slab's two sides differ, so its energy and stress are their means, and any pair of numbers is in the order of the terminations.", "The slab is bare and stoichiometric. A learned potential (PET-OMat) chose its cut.", "The values leave out spin–orbit coupling.", "The remaining notes are on the crystal's structure and ground state.", "In a wide-gap oxide of Ti, V, Nb, Ta, Mo or W, the gap in r²SCAN is typically 0 to 15% below the measured edge of absorption, by our tests."], "caution": "Some of these results are doubtful; see the notes after them.", "values": {"mean_surface_energy_J_per_m2": null, "ionisation_energy_eV": null, "electron_affinity_eV": null}, "structure": {"cell": {"a": 5.516, "c": 14.576}, "sites": [["Li", "3a", 0, 0, 0], ["Li", "9b", 0.0061, 0.3893, 0.4619], ["Li", "9b", 0.0161, 0.729, 0.5641], ["Ta", "3a", 0, 0, 0.3476], ["O", "9b", 0.0487, 0.6766, 0.095], ["O", "9b", 0.0556, 0.3538, 0.9322]], "relaxed_in": "r²SCAN", "starting_structure": "a calculated one from the Materials Project", "slab": {"atoms": 70, "thickness_A": 24.3, "surface_cell": {"a": 5.52, "b": 5.52, "gamma": 120.0}}}, "ground_state": {"method": "r²SCAN", "program": "dft", "energy_above_hull_meV_per_atom": 35, "magnetic_order": "none"}, "notes_on_the_results": {"notes": ["As cut, the slab has an electric field inside, from a polar cut or from charge that passes between its sides, and it wasn't relaxed. Another termination of this face needn't have one. Such a field tilts a slab's levels, and makes its energy depend on its thickness. So its figures are unreliable, and none is given as a value."], "on_the_method": {"known_error": "None applies, since it gives no value."}}, "run_times": {"this_property": ["The learned potential PET-OMat, first guess at the structure, which DFT may not use (14 atoms): 10 s on 4 vCPUs (AMD EPYC).", "The learned potential PET-OMat, screening and relaxations of candidate slabs, 3 runs (at most 128 atoms): from 77 s (1 face) to 5.8 min (14 faces) on 16 vCPUs, summing to 8.7 min.", "r²SCAN single point, 3 runs (cell with vacuum): from 15 s (70 atoms, 16 k-points) to 2.4 min (126 atoms, 9 k-points) on 16 vCPUs, summing to 4.1 min.", "r²SCAN single point, 3 runs (14 atoms): from 6 s (80 k-points) to 9 s (132 k-points) on 4 vCPUs (AMD EPYC), summing to 23 s.", "r²SCAN single point with band energies, 2 runs (14 atoms, bands at 1 k-point): 3 s (50 k-points) and 4 s (4×4×4 k-mesh) on 4 vCPUs (AMD EPYC).", "HSE06 single point with band energies (14 atoms, 50 k-points, bands at 4 k-points): 32 s on 16 vCPUs (AMD EPYC).", "Together these used 3.6 vCPU-hours.", "These runs were for 3 cuts of its faces together."]}}